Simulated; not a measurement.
{"formula": "K6Pb2O5", "space_group": "P-1", "property": "lattice thermal conductivity", "of": {"temperature_K": 600}, "method": {"name": "the phonons' Boltzmann equation with three-phonon, four-phonon and isotope scattering, and wave-like tunnelling between branches, on forces from r²SCAN", "program": "The DFT code, phono3py 4.13 and FourPhonon 1.3, with our own scripts for the force constants", "known_error": "In our tests near 300 K, some in PBEsol, crystals that were too anharmonic for this method or had imaginary modes came out at 0.3 to 4 times the measured value."}, "notes": ["The crystal is taken as perfectly ordered, and any mixing of its elements on one kind of site, as in a solid solution, would usually lower the conductivity, and greatly if their masses differ widely.", "An element's sites are numbered in the order in which the structure lists them.", "Wavevectors q are in the reciprocal axes of the conventional cell.", "The vibrations are calculated without spin–orbit coupling, which can shift them with such heavy atoms.", "The remaining notes are on the crystal's structure and ground state.", "The gap in r²SCAN is typically 20 to 30% too narrow, by our tests."], "caution": "Some of these results are doubtful; see the notes after them.", "structure": {"cell": {"a": 6.408, "b": 7.6, "c": 12.455, "alpha": 78.82, "beta": 84.11, "gamma": 87.73}, "sites": [["K", "2i", 0.0678, 0.3928, 0.1349], ["K", "2i", 0.0906, 0.8672, 0.1246], ["K", "2i", 0.185, 0.0507, 0.3771], ["K", "2i", 0.1958, 0.5122, 0.378], ["K", "2i", 0.2771, 0.7005, 0.6254], ["K", "2i", 0.4198, 0.407, 0.8835], ["Pb", "2i", 0.2569, 0.2103, 0.6363], ["Pb", "2i", 0.4116, 0.8704, 0.8543], ["O", "2i", 0.0147, 0.242, 0.5265], ["O", "2i", 0.1173, 0.3827, 0.743], ["O", "2i", 0.1467, 0.9483, 0.7446], ["O", "2i", 0.245, 0.6735, 0.9777], ["O", "2i", 0.4212, 0.3067, 0.2422]], "relaxed_in": "r²SCAN", "starting_structure": "a calculated one from the Materials Project"}, "values": {"conductivity_W_per_m_K": null}, "ground_state": {"method": "r²SCAN", "program": "dft", "energy_above_hull_meV_per_atom": 0, "magnetic_order": "none"}, "notes_on_the_results": {"notes": ["The conductivity isn't settled, since in displacements as large as thermal motion's at 600 K the cubic forces are 35.8% of the harmonic ones, and we trust force constants of the lattice at rest only up to 30%. The fitted force constants give no imaginary phonon.", "Its phonons' widths are on average 10.8% of their frequencies, where we trust this perturbation theory only up to 8%. The solution itself came to 0.64 W/(m K), as a mean over directions. That and the figures below may be far off, and count as no values. In our tests, crystals that were too anharmonic mostly came out at 0.4 to 0.9 times their measured conductivities, but CuI at 4 times. The force constants were fitted to the forces in 142 randomly displaced supercells, with Born charges found by perturbation theory with r²SCAN.", "By direction, the solution came to 0.57 W/(m K) along a, 0.68 along b and 0.67 along c, and its principal values are 0.53, 0.67 and 0.73. The lowest lies 26° from a.", "The heat capacity is 1.77 MJ/(m³ K). In displacements as large as classical thermal motion's, the cubic forces are 36% of the harmonic ones. The strongest bonds set that figure, which says little of a loosely held atom. Over all the modes, most of which carry little heat, the phonons' widths are on average 10.8% of their frequencies. Four-phonon collisions make 15% of the scattering of those that carry the heat.", "Half of the heat is carried by phonons below 26 cm⁻¹, and nine tenths below 108, in a spectrum that reaches 511. Half is carried by free paths of over 12 nm, in modes that hold 0.42% of the heat capacity. Half is carried by phonons that are faster than 1.7 km/s, and half by those that live longer than 6.0 ps. These medians follow whichever modes still carry the heat, so more scattering can raise them.", "By frequency, in steps of 50 cm⁻¹ from zero, the shares of the heat are 82, 7, 3, 1, 0, 1 and 1%, with 4% above 350. By branch, counted from the lowest at each wavevector, the first 6 carry 24, 26, 24, 3, 3 and 1%, and the other 72 together 17%.", "These are the 8 modes with the largest shares of the heat on this mesh of 245 wavevectors, each with its number of equivalent wavevectors, its frequency, speed and lifetime, and their joint share: branch 3 at q = (0, 1/7, 0), ×2, 21 cm⁻¹, 3.1 km/s, 15 ps, 4.2%; branch 3 at q = (0, 0, 1/5), ×2, 18 cm⁻¹, 3.2 km/s, 16 ps, 3.6%; branch 2 at q = (0, 1/7, 0), ×2, 13 cm⁻¹, 2.0 km/s, 26 ps, 3.1%; branch 3 at q = (1/7, 0, 0), ×2, 22 cm⁻¹, 2.9 km/s, 10 ps, 3.0%; branch 2 at q = (0, 0, 1/5), ×2, 12 cm⁻¹, 2.2 km/s, 23 ps, 2.5%; branch 3 at q = (0, 1/7, 1/5), ×2, 26 cm⁻¹, 3.2 km/s, 8.6 ps, 2.3%; branch 2 at q = (1/7, 0, 1/5), ×2, 17 cm⁻¹, 1.9 km/s, 20 ps, 2.1%; branch 1 at q = (1/7, 0, 1/5), ×2, 15 cm⁻¹, 1.6 km/s, 24 ps, 1.8%. The modes nearest Γ also stand for the longer waves that the mesh misses, so their shares, and those of the lowest frequencies, depend on the mesh. The four-phonon rates are sampled at random, so the lifetime and share of a mode that is scattered mostly that way can be far off.", "It would be 11% higher without four-phonon scattering, the same with one isotope of each element, and the same by relaxation times. Tunnelling between modes gives 44% of it, or 0.28 W/(m K), which is left out of the shares of the heat above. Our own correction for the longest sound waves, which phono3py's mesh samples poorly, gives 10% of the conductivity. In grains of 100 nm, whose walls scatter every phonon, it is 0.58 W/(m K), or 91% as much. That includes 0.28 W/(m K) of tunnelling, which was calculated again with the walls' scattering added to the modes' widths. Of the heat in those grains, tunnelling aside, half is carried below 28 cm⁻¹ and nine tenths below 135, and the lowest three branches carry 70%. With tunnelling, the conductivity within such a grain is 0.52 W/(m K) along a, 0.61 along b and 0.61 along c. Tunnelling isn't calculated again for the mean values without four-phonon scattering and with one isotope of each element, but is held at 0.28 W/(m K).", "By the fitted force constants, the lowest optical mode at Γ is 41 cm⁻¹, moving the atoms mostly along a, with 65% of its kinetic energy on Pb (36% on Pb1 and 29% on Pb2) and 25% on K; and the lowest mode of the waves that double the cell, at q = (0, 0, 1/2), is 23 cm⁻¹, with 62% of its kinetic energy on Pb (43% on Pb1 and 19% on Pb2), 27% on K and 10% on O. Under 40 cm⁻¹ the fit can be off by tens of cm⁻¹, and can hide a weak instability. A mode can be low because its atoms are heavy, so these shares needn't show which atom is held most loosely.", "At 600 K its phonons are strongly damped. Heat then also shifts their frequencies, which is left out, and can change the value by a third or more.", "A separate calculation of its harmonic spectrum, by frozen waves, found no imaginary mode at its own wavevectors."]}, "run_times": {"this_property": ["Drawing of randomly displaced supercells: 4 s on 4 vCPUs (AMD EPYC).", "r²SCAN single point, 146 runs: from 5 s (78 atoms, 2 k-points) to 47 s (130 atoms, 2 k-points) on 16 vCPUs, summing to 28 min.", "r²SCAN DFPT permittivity and Born charges with their ground state (26 atoms, 32 k-points, further k-points of its own for the field's response): 26 s on 16 vCPUs (AMD EPYC).", "phono3py and FourPhonon, phonon Boltzmann transport with three-phonon scattering and randomly sampled four-phonon processes, after a fit of force constants to given forces (26 atoms, 245 three-phonon q-points): 20 min on 16 vCPUs (AMD EPYC).", "Together these used 13 vCPU-hours."]}}